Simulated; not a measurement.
{"formula": "KPrO2", "space_group": "R-3m", "property": "elastic stiffness", "method": {"name": "r²SCAN, from the stresses under strains of about 1% with the atoms relaxed, at 0 K", "program": "our DFT code", "known_error": "In our tests of r²SCAN on semiconductors and insulators without moments, the bulk modulus was typically 6% from the measured one (167 crystals), and the shear modulus 4%, mostly too high (57)."}, "notes": ["The constants are the independent ones, in Voigt's notation, with x along a and y in the plane of a and b.", "The first three moduli are a polycrystal's, as Hill's means of Reuss's and Voigt's bounds, and they give the sound speeds and the Debye temperature. The hydrostatic bulk modulus is a single crystal's, in the limit of zero pressure. The minimum conductivity is Cahill's estimate of what vibrations alone would carry in the same solid fully disordered, at high temperature, and isn't the crystal's.", "An elastically stable crystal can still have unstable vibrations.", "With 4f held in the core, any softening from those electrons' order or their response to a strain is left out. In our tests on 19 such crystals of trivalent lanthanides, eight of them elements, the bulk modulus was typically 4% from the measured one.", "The remaining notes are on the crystal's structure and ground state.", "Pr is calculated as trivalent, with its 4f electrons held in the core, so their moment and levels are left out. Its PAW file is pslibrary's, regenerated with an added f projector that was set by agreement with VASP.", "Pr's filled 4f level can really lie above the anions' bands, and narrow the gap greatly.", "The gap in r²SCAN is usually too narrow, unless a real 4f level lies inside it."], "caution": "The crystal's structure or ground state is in some doubt; see the notes after the results.", "values": {"bulk_modulus_GPa": 74.9, "shear_modulus_GPa": 43.6, "young_modulus_GPa": 110, "poisson_ratio": 0.26, "elastically_stable": true, "elastic_constants_GPa": {"C11": 176, "C12": 54.2, "C13": 33.1, "C33": 107, "C44": 29.1, "C14": 1.1}, "density_g_per_cm3": 4.84, "hydrostatic_bulk_modulus_GPa": 72.0, "bulk_modulus_bounds_GPa": [72.0, 77.8], "shear_modulus_bounds_GPa": [40.8, 46.5], "universal_anisotropy_index": 0.77, "bulk_over_shear_modulus": 1.72, "young_moduli_along_x_y_z_GPa": [154, 154, 97.5], "linear_compressibilities_along_x_y_z_per_TPa": [3.29, 3.29, 7.31], "longitudinal_sound_speed_km_per_s": 5.24, "transverse_sound_speed_km_per_s": 3.0, "mean_sound_speed_km_per_s": 3.33, "debye_temperature_K": 378, "minimum_lattice_thermal_conductivity_W_per_m_K": 0.91}, "structure": {"cell": {"a": 3.663, "c": 18.761}, "sites": [["K", "3a", 0, 0, 0], ["Pr", "3b", 0, 0, 0.5], ["O", "6c", 0, 0, 0.2316]], "relaxed_in": "r²SCAN", "starting_structure": "a measured one from the Crystallography Open Database"}, "ground_state": {"method": "r²SCAN", "program": "our DFT code", "energy_above_hull_meV_per_atom": 0, "magnetic_order_without_4f_moments": "none"}, "notes_on_the_results": {"notes": ["The remaining notes are on the crystal's structure and ground state.", "Learned potentials relaxed some other structures of this formula and put them higher, and DFT didn't calculate them, so one may still be lower."]}, "run_times": {"this_property": ["Our DFT code, r²SCAN relaxation in a fixed cell for the elastic constants, 5 runs (4 atoms, 256 k-points): from 6 s (1 step) to 12 s (3 steps) on 4 vCPUs (AMD EPYC), summing to 51 s."]}}